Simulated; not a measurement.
{"formula": "Mo5Si3", "space_group": "P6_3/mcm", "property": "electric field gradients and quadrupole couplings", "method": {"name": "r²SCAN", "program": "dft", "known_error": "In our tests on 74 crystals, 83 quadrupole couplings of various elements lay typically 10% from the measured ones, and within 25% four times in five, though small ones can be far off."}, "notes": ["The gradients are for atoms at rest. Vzz is the tensor's principal value of largest size. A coupling is the size of eQVzz/h, for the isotope's tabulated quadrupole moment Q (Stone, IAEA, INDC(NDS)-0833, 2021). A site's number counts its element's sites in the structure's order.", "The remaining notes are on the crystal's structure and ground state.", "A real form can lie above another if it is made at high pressure or temperature. DFT can also misrank two forms, as r²SCAN puts rutile above anatase, and hcp Co above bcc."], "caution": "Some of these results are doubtful; see the notes after them.", "structure": {"cell": {"a": 7.268, "c": 5.035}, "sites": [["Mo", "4d", "1/3", "2/3", 0], ["Mo", "6g", 0.2405, 0, 0.25], ["Si", "6g", 0.6058, 0, 0.25]], "relaxed_in": "r²SCAN", "starting_structure": "a calculated one from the Alexandria database"}, "values": {"sites": {"Mo1": {"Vzz_1e21_V_per_m2": -5.56, "asymmetry": 0.0, "Vzz_axis": "along c (towards a neighbouring Mo)", "isotope": "95Mo", "quadrupole_coupling_size_MHz": 2.96, "highest_NQR_line_MHz": 0.887}, "Mo2": {"Vzz_1e21_V_per_m2": -4.78, "asymmetry": 0.68, "Vzz_axis": "at right angles to c (towards a neighbouring Si)", "isotope": "95Mo", "quadrupole_coupling_size_MHz": 2.54, "highest_NQR_line_MHz": 0.709}, "Si": {"Vzz_1e21_V_per_m2": 3.65, "asymmetry": 0.57}}}, "ground_state": {"method": "r²SCAN", "program": "dft", "energy_above_hull_meV_per_atom": 101, "magnetic_order": "none"}, "notes_on_the_results": {"notes": ["By Löwdin's projections, Mo1's d orbitals hold 5.45 electrons, and dxy + dx²−y² − (dxz + dyz)/2 − dz² is +0.12, with z along the axis of Vzz; Mo2's d orbitals hold 5.37 electrons, and dxy + dx²−y² − (dxz + dyz)/2 − dz² is −0.13, with z along the axis of Vzz. These counts move charge from anions to cations, so they compare only between sites with like neighbours, and to about 0.03 electron. A positive imbalance makes Vzz more positive, but uneven p orbitals, which aren't counted, often outweigh it.", "At Si, a coarser mesh of k-points may change the gradient by up to a quarter, or by 0.04 × 10²¹ V/m² where it is small.", "The remaining notes are on the crystal's structure and ground state.", "The crystal lies 101 meV per atom above another structure of this formula, a measured one (COD 1537674) in space group I4/mcm."]}, "run_times": {"this_property": ["r²SCAN single point with electric field gradients (16 atoms, 1,053 k-points): 9 s on 16 vCPUs (AMD EPYC).", "r²SCAN single point with electric field gradients (16 atoms, 490 k-points): 15 s on 4 vCPUs (AMD EPYC).", "r²SCAN single point (16 atoms, 490 k-points): 26 s on 4 vCPUs (AMD EPYC).", "Together these used 5.1 vCPU-minutes."]}}